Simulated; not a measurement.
{"formula": "Zr2SnC", "space_group": "P6_3/mmc", "property": "relaxed structure and ground state", "method": {"name": "PBE", "program": "dft", "in_general": "The crystal is relaxed with density functional theory in a plane-wave PAW code, using PBE, a GGA functional, with spin. DFT starts from a learned potential's guess (PET-MAD or PET-OMat) where that lies near the starting structure, and from the starting structure too where the guess goes far. A few collinear magnetic orders are tried wherever a moment survives, and the relaxation keeps the starting symmetry unless such an order lowers it. All this is at 0 K, for perfectly ordered crystals, without zero-point energy, spin–orbit coupling, a Hubbard U or long-range dispersion forces."}, "structure": {"cell": {"a": 3.373, "c": 14.748}, "sites": [["Zr", "4f", "1/3", "2/3", 0.5847], ["Sn", "2c", "1/3", "2/3", 0.25], ["C", "2a", 0, 0, 0]], "relaxed_in": "PBE", "starting_structure": "a calculated one from the Materials Project", "before_relaxation": {"space_group": "P6_3/mmc", "cell": {"a": 3.377, "c": 14.655}, "sites": [["Zr", "4f", "1/3", "2/3", 0.5849], ["Sn", "2c", "1/3", "2/3", 0.25], ["C", "2a", 0, 0, 0]]}}, "values": {"volume_Å3_per_atom": 18.16, "density_g_per_cm3": 7.16, "formation_energy_eV_per_atom": -0.809, "band_gap_eV": 0.0, "magnetic_order": "none"}, "notes_on_the_results": {"notes": ["Relaxed Zr₂SnC: space group P6_3/mmc, 8 atoms in the primitive cell, 18.16 Å³ per atom, 7.16 g/cm³", "Neighbours: Zr has 3 C at 2.31 Å, 3 Sn at 3.12 Å and 9 Zr (3 at 3.17 and 6 at 3.37 Å). Sn has 6 Zr at 3.12 Å and 6 Sn at 3.37 Å [anticuboctahedron]. C has 6 Zr at 2.31 Å [CZr₆ octahedron, angles 86 to 94°].", "Formation energy: −0.809 eV per atom, from hcp Zr (space group P6_3/mmc), grey Sn (space group Fd-3m) and graphite (space group P6_3/mmc).", "Magnetism: no moments. No lower state came from starting with parallel spins.", "Band gap (PBE): none, so it is a metal. The density of states at the Fermi level, averaged over about 0.1 eV, is 0.43 per eV per atom."]}, "run_times": {"this_calculation": ["PBE single point, 5 runs (8 atoms): from 6 s (363 k-points, light settings) to 16 s (900 k-points) on 4 vCPUs (Intel Xeon), summing to 49 s.", "PBE relaxation (8 atoms, 363 k-points, 4 steps): 12 s on 4 vCPUs (Intel Xeon).", "PBE relaxation (8 atoms, 900 k-points, 4 steps): 18 s on 16 vCPUs (Intel Xeon).", "PBE single point with band energies (8 atoms, 432 k-points, bands at 144 k-points): 14 s on 4 vCPUs (Intel Xeon).", "Together these used 9.8 vCPU-minutes."]}}